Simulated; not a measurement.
{"formula": "La2YMg", "space_group": "P4mm", "property": "altermagnetism and spin splitting", "method": {"name": "r²SCAN", "program": "dft", "known_error": "Its classing of a given order agreed with a second analysis for all 137 antiferromagnets in our tests, so it is as sure as the calculated order and structure."}, "notes": ["The remaining notes are on the crystal's structure and ground state.", "r²SCAN can give a metal moments that are too large, or that the real one lacks, and can choose the wrong order."], "structure": {"cell": {"a": 3.812, "c": 9.227}, "sites": [["La", "1a", 0, 0, 0], ["La", "1b", 0.5, 0.5, 0.2812], ["Y", "1a", 0, 0, 0.5522], ["Mg", "1b", 0.5, 0.5, 0.7609]], "relaxed_in": "r²SCAN", "starting_structure": "a calculated one from the Alexandria database"}, "values": {"is_altermagnet": false, "largest_spin_moment_within_a_sphere_μB": 0.28}, "ground_state": {"method": "r²SCAN", "program": "dft", "energy_above_hull_meV_per_atom": 16, "magnetic_order": "antiferromagnetic"}, "notes_on_the_results": {"notes": ["In the calculated order, spins are parallel out to 4.13 Å, and opposed in all of the La1–Y pairs at 5.09 Å and in none of the La1–La1 pairs at 5.39 Å. An element's sites are numbered as they come in the structure. The real crystal's pattern can be another.", "It isn't an altermagnet, since a translation takes one spin's atoms to the other's, which makes the two spins' bands the same at every k-point. None of the orders that were searched is one."]}}